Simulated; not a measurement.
{"formula": "K2CuNbS4", "space_group": "Fddd", "property": "relaxed structure and ground state", "method": {"name": "vdW-DF3-opt2", "program": "VASP 6.6.1", "in_general": "The crystal is relaxed with density functional theory in VASP, a plane-wave PAW code, using vdW-DF3-opt2, a nonlocal van der Waals functional, with spin. DFT starts from a learned potential's guess (PET-MAD or PET-OMat) where that lies near the starting structure, and from the starting structure too where the guess goes far. A few collinear magnetic orders are tried wherever a moment survives, and the relaxation keeps the starting symmetry unless such an order lowers it. All this is at 0 K, for perfectly ordered crystals, without zero-point energy, spin–orbit coupling or a Hubbard U. VASP gives the energies, forces and stresses, and our own optimiser moves the atoms and the cell, with the stress corrected for the finite cutoff."}, "values": {"volume_Å3_per_atom": 25.3, "density_g_per_cm3": 2.98, "formation_energy_eV_per_atom": -1.109, "band_gap_eV": 1.96, "least_direct_gap_eV": 2.15, "magnetic_order": "none"}, "structure": {"origin_choice": 2, "cell": {"a": 5.533, "b": 12.894, "c": 22.698}, "sites": [["K", "16g", 0.125, 0.125, 0.4458], ["Cu", "8a", 0.125, 0.125, 0.125], ["Nb", "8b", 0.125, 0.125, 0.625], ["S", "32h", 0.1186, 0.2719, 0.932]], "relaxed_in": "vdW-DF3-opt2", "starting_structure": "a measured one from the Crystallography Open Database", "before_relaxation": {"space_group": "Fddd", "origin_choice": 2, "cell": {"a": 5.585, "b": 13.132, "c": 23.126}, "sites": [["K", "16g", 0.125, 0.125, 0.4465], ["Cu", "8a", 0.125, 0.125, 0.125], ["Nb", "8b", 0.125, 0.125, 0.625], ["S", "32h", 0.1139, 0.274, 0.931]]}}, "measured": ["Measured at an unlisted temperature: a = 5.585 Å, b = 13.132 Å and c = 23.126 Å (Zeitschrift für Kristallographie 211, 931, 1996; COD 8103944). The relaxed volume is 4.5% smaller. In the measured cell, the relaxed fractional coordinates put every atom within 0.05 Å of its measured place."], "notes_on_the_results": {"notes": ["Relaxed K₂CuNbS₄: space group Fddd, 16 atoms in the primitive cell, 25.30 Å³ per atom, 2.98 g/cm³", "Neighbours: K has 8 S at 3.34 to 3.47 Å. Cu has 4 S at 2.33 Å and 2 Nb at 2.77 Å [CuS₄ tetrahedron, angles 105 to 113°]. Nb has 4 S at 2.29 Å and 2 Cu at 2.77 Å [NbS₄ tetrahedron]. S has 1 Nb at 2.29 Å, 1 Cu at 2.33 Å (Nb–S–Cu 73°) and 4 K at 3.34 to 3.47 Å. The shortest K–Cu distance is 3.86 Å and K–Nb 3.86 Å.", "Formation energy: −1.109 eV per atom, from bcc K (space group Im-3m), fcc Cu (space group Fm-3m), bcc Nb (space group Im-3m) and orthorhombic S₈ (space group Fddd).", "Magnetism: no moments survive from a start with parallel spins.", "Band gap (vdW-DF3-opt2): 1.96 eV, indirect, from a point near k = (0.47, 0, 0) to a point near k = (0, 0, 0.67). The least direct gap is 2.15 eV, at a point near k = (0.44, 0, 0). Here k is in the reciprocal axes of the conventional cell."]}, "run_times": {"this_calculation": ["VASP, vdW-DF3-opt2 single point, 2 runs (16 atoms): 56 s (15 k-points, spin-polarised, light settings) and 2.1 min (81 k-points) on 32 vCPUs.", "The learned potential PET-OMat, finite-difference Hessian to precondition DFT's relaxation (16 atoms): 10 s on 4 vCPUs (AMD EPYC).", "VASP, vdW-DF3-opt2 relaxation (16 atoms, 15 k-points, 3 steps): 2.6 min on 32 vCPUs (Intel Xeon).", "VASP, vdW-DF3-opt2 single point with band energies (16 atoms, 20 k-points, bands at 85 k-points): 4.7 min on 32 vCPUs (AMD EPYC).", "Together these used 5.5 vCPU-hours."]}}